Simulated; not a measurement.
{"formula": "ScTiRh2", "space_group": "P4/mmm", "property": "optical response and colour of a metal", "method": {"name": "r²SCAN", "program": "dft", "known_error": "In our tests on 21 metals, its reflectance near 633 nm missed the measured one by 4 percentage points in the median, but by 19 to 28 in copper, TiN and AuAl₂, and in an earlier test by 38 in VN."}, "notes": ["The spectrum is that of independent particles, without local fields or spin–orbit coupling. The free electrons' damping isn't calculated, but taken as 0.1 eV. The transitions between bands are smeared by 0.1 eV, and their lifetimes, which would smooth peaks and dips, are left out.", "A reflectance is a flat surface's at normal incidence, and the colour is that of its mirror reflection in daylight. They and ε are means over polarisations. The film is free-standing and has that mean ε, and the sunlight is AM1.5G. The sphere is far smaller than the wavelength, and a value for a range is a mean over photon energy. The dip is the lowest clear local minimum from 390 to 750 nm, and its place is only rough.", "The lowest plasmon is taken as the first energy at which ε₁ rises through zero with an ε₂ under 2, or under 5 if that zero is sharp. The strongest peak of energy loss can lie far higher. Over 8 eV ε₁ often grazes zero, so the plasmon can be many eV wide, and another zero could have counted. Its energy hasn't been tested against measurement."], "structure": {"cell": {"a": 4.501, "c": 3.083}, "sites": [["Sc", "1a", 0, 0, 0], ["Ti", "1c", 0.5, 0.5, 0], ["Rh", "2e", 0, 0.5, 0.5]], "relaxed_in": "r²SCAN", "starting_structure": "a calculated one from the Alexandria database"}, "values": {"unscreened_plasma_energy_of_free_electrons_eV": 5.17, "least_unscreened_plasma_energy_over_polarisations_eV": 4.33, "polarisation_of_plasmon_and_onset": "across c", "lowest_plasmon_eV": 11.11, "interband_onset_eV": null, "reflectance_percent": {"450 nm": 43, "550 nm": 43, "633 nm": 48, "650 nm": 49}, "permittivity_at_633_nm": {"ε1": 0.85, "ε2": 15}, "dip_in_reflectance": {"wavelength_nm": 490, "reflectance_percent": 41}, "interband_ε2": {"0.5 eV": 50, "0.75 eV": 31, "1 eV": 22, "1.25 eV": 19, "1.5 eV": 20, "2 eV": 14, "3 eV": 15, "5 eV": 13}, "colour_CIELAB": {"L*": 72, "a*": 4, "b*": 1, "C*": 4}, "sunlight_absorbed_by_an_opaque_piece_percent": 44, "daylight_through_a_10_nm_film_percent": 32, "width_of_hyperbolic_range_eV": 0.0, "absorption_of_a_small_sphere_in_water_um2_per_um3": {"400 to 700 nm": 14, "700 to 1350 nm": 6.8}, "mean_interband_ε2_from_800_to_2500_nm": 26}, "ground_state": {"method": "r²SCAN", "program": "dft", "energy_above_hull_meV_per_atom": 47, "magnetic_order": "none"}, "notes_on_the_results": {"notes": ["The free electrons' plasma energy is 5.17 eV (5.5 across c and 4.3 along c). The plasmon is given for light polarised across c, where the crystal conducts best. That polarisation's ε₁ first rises through zero at 1.90 eV, but with an ε₂ of 14 that is too damped to count as a plasmon. The lowest zero that is sharp, or has little loss, is the plasmon at 11.11 eV.", "Up to 8 eV, the mean ε₂ of the transitions between bands has a local peak of 21 at 4.1 eV. For light polarised across c, the ε₂ of the transitions between bands is already over 1 at 0.3 eV, the lowest energy that is looked at, so no onset is given. A clear window, in which it stays under 1 just above the plasmon, is looked for only where the plasmon lies under 5 eV.", "At 633 nm, depending on the polarisation, it reflects 46% across c and 50% along c, a contrast of 4 points.", "The absorption of a small sphere of it in water has no strong, clear peak between 0.5 and 5 eV, but rises to 40 μm² per μm³ by 5 eV. The sphere's plasmon needs ε₁ near −3.5 and a small ε₂.", "From 1.53 eV to 1.69 eV, ε₁ is negative for one polarisation and positive for another, and that is the widest of several such stretches. But to count as hyperbolic it has to be larger in size than ε₂ in both, and no such range is 0.05 eV wide. Within that stretch it comes nearest at 1.60 eV, where ε is −2.9 + 19i across c and 0.62 + 21i along c."]}, "run_times": {"this_property": ["r²SCAN single point with independent-particle optics (4 atoms, 900 k-points, 225-point k-mesh for the optics, 71 bands, k·p interpolation between the k-points): 31 s on 4 vCPUs (Intel Xeon)."]}}